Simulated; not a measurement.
{"formula": "CaMgAgIn", "space_group": "F-43m", "property": "band gap", "method": {"name": "HSE06, without phonons or spin–orbit coupling", "program": "dft", "known_error": "In our tests HSE06 closed several narrow gaps, of up to 0.3 eV, and an optical one of 0.75 eV. A zero can also be false where the real crystal has a lower symmetry."}, "structure": {"cell": {"a": 7.176}, "sites": [["Ca", "4a", 0, 0, 0], ["Mg", "4b", 0.5, 0.5, 0.5], ["Ag", "4c", 0.25, 0.25, 0.25], ["In", "4d", 0.75, 0.75, 0.75]], "relaxed_in": "r²SCAN", "starting_structure": "a calculated one from the Alexandria database"}, "values": {"band_gap_eV": 0.0, "band_gap_with_spin_orbit_eV": null}, "ground_state": {"method": "r²SCAN", "program": "dft", "energy_above_hull_meV_per_atom": 88, "band_gap_eV": 0.0, "magnetic_order": "none"}, "notes_on_the_results": {"notes": ["HSE06 with spin–orbit coupling wasn't run, since so plain a metal would have no gap with it either."]}, "run_times": {"this_property": ["HSE06 single point with band energies (4 atoms, 6×6×6 k-mesh, bands at 2 k-points): 22 s on 16 vCPUs (AMD EPYC)."]}}